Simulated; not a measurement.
{"step": "CH3CH2OH* → CH2CH2OH* + H*", "covered_by": "CO*, 12 in the cell, or 10.7 a nm²", "face": "Mo(110)", "about": "Part of a network of reactions for the thermal atomic layer deposition of Mo on itself. The slab was cut from the crystal at rev-vdW-DF2's lattice (a = 3.149 Å), and is 6.7 Å thick, with its lowest 50% of atoms held. In rev-vdW-DF2's tests of this slab with Cl, CO and an adatom, a finer k-mesh than the energies' moved an energy of adsorption by up to 0.03 eV (1.5%), a wider cell (where the site was the same) by 0.02 eV (0.8%), and more held layers by 0.02 eV (0.9%), where the percentages are of those energies' mean size. ", "method": "Plane-wave PAW DFT in our DFT code. rev-vdW-DF2 made the structures and vibrations, from starts that learned potentials proposed, and r²SCAN+rVV10, optB88-vdW and RPBE are single points on those structures. optB88-vdW is close kin to rev-vdW-DF2, so their agreement shows little. RPBE has no dispersion, so it binds large fragments too weakly, to the slab and to each other. A star marks what is adsorbed. Energies are electronic, with no zero-point energy unless they say so. PET-MAD ran with D3 dispersion. The slab is Mo64, with its lowest 32 atoms held, in a cell of 1.12 nm² by 25 Å, with a dipole correction. Its k-mesh is 2×2 shifted for structures and 3×3 for energies, which are extrapolated from a Gaussian smearing of 0.2 eV. Each energy had a search for lower electronic states. rev-vdW-DF2's also tested for a magnet, and the other methods have spin only where it found one. In a bond or a structure the slab's atoms are marked (s) and the layer's (l), and z is from the slab's highest atom under the layer alone. Atoms count as bonded within 1.22 times the sum of their covalent radii plus 0.1 Å, and hollows of different stacking aren't told apart. Wavenumbers are with the slab held still, so by the reduced mass the stretch of a bond to one of its atoms is too low, by up to about half where that atom is much the lighter. The layer is held still too, so the stretch of a heavy atom's bond to one of its light atoms can be several times too low. The layer's copies are spectators, and whatever the equation names is added to them. Every structure has that same count, which stay whole on the slab but are arranged anew, and its energy is taken against the layer alone, as its own search arranged it, which needn't be the lowest way. What is added can squeeze the spectators into the rest of a small cell, which can cost more than on a wide face at this coverage. Only a metal atom that is added, bare or in a complex, may bond to spectators, and not if one of its ligands is their like. Any other bond to one counts as another species, and so as another step. Whether such a layer would form, or last at a process's temperature, isn't tested here. Each reactant and product is at its lowest found, in a cell of its own with the whole layer.", "the_layer_alone_in_rev-vdW-DF2": {"copies_by_their_bonds": {"C to 1 Mo": 8, "C to 3 Mo": 4}}, "search": "The learned potential PET-MAD began 18 scans and 40 guesses with the bonds half made, tried tops in 80 further arrangements of the spectators, and refined the lowest. DFT tried 3 of its lowest paths, and a lower one may exist. Moves between sites, of the spectators too, are taken to be faster than the step.", "known_errors": ["Against 15 barriers of small molecules on Ru, Rh, Ir and NiAl, derived from measurements (three are those of functionals that match molecular beams, one of them RPBE), the mean absolute error was 0.41 eV (46% of the mean size) in rev-vdW-DF2, 0.50 (55%) in r²SCAN+rVV10, 0.35 (39%) in optB88-vdW and 0.16 (18%) in RPBE. On average rev-vdW-DF2 put the 7 from the gas 0.56 eV (77%) too low, the 5 splittings on the surface 0.29 eV (31%) too low and the 3 recombinations 0.28 eV (22%) too high. In rev-vdW-DF2, 29 differences between them of over 0.2 eV (0.87 on average) were 58% off, and 86% had the right sign. So rev-vdW-DF2 missed our pass mark (0.2 eV and 25%, with differences under 50% off and 85% right in sign). RPBE met it. Trends between faces are barely tested. No measured case had a halogen, a precursor or a large ligand, or was on Mo or a silicide.", "That check is of clean faces. Among spectators only two values were checked, water's binding among O on Ru and CO's barrier to burning among O on Rh (with 0.44 of a layer, against the measured 0.5), and the mean absolute error was 0.18 eV (20% of the mean size) in rev-vdW-DF2, 0.33 (37%) in r²SCAN+rVV10, 0.18 (21%) in optB88-vdW and 0.27 (30%) in RPBE. These are too few for a pass.", "A lower arrangement may exist. A fragment that is no step's reactant has seldom had such a start.", "Of 161 random states and tops on covered faces, a search twice as long from another seed found one lower by over 0.1 eV for 29 (18%), by 1.12 eV at most, and only a higher one for 25. It found one for 1 of the 2 that had none.", "In 14 random cases with no spin in the narrower cells, VASP's r²SCAN+rVV10 gave the saddles' heights over their two ends within 0.008 eV of this program's on average (1.0% of their mean size), and 0.04 eV at worst."], "outcome": "The top is a saddle that was converged on DFT's forces, with a negative curvature along its mode. DFT relaxations from its two sides gave the structures before and after it. Those could stop at 0.05 eV/Å, so either may be a shelf and no true minimum.", "top_above_the_reactants_eV": {"covered": {"rev-vdW-DF2": 1.14, "r²SCAN+rVV10": 1.07, "optB88-vdW": 1.32, "RPBE": 1.86, "range": "0.79 eV, 59% of their mean size (0.25 eV without RPBE)"}, "clean": {"rev-vdW-DF2": 0.63, "r²SCAN+rVV10": 0.64, "optB88-vdW": 0.71, "RPBE": 0.92}}, "top_above_the_free_molecule_eV": {"covered": {"rev-vdW-DF2": 0.65, "r²SCAN+rVV10": 0.35, "optB88-vdW": 0.85, "RPBE": 2.91, "range": "2.56 eV, 215% of their mean size (0.50 eV without RPBE)", "signs": "agree"}, "clean": {"rev-vdW-DF2": -0.29, "r²SCAN+rVV10": -0.44, "optB88-vdW": -0.25, "RPBE": 0.78}}, "top_above_the_products_eV": {"covered": {"rev-vdW-DF2": 0.94, "r²SCAN+rVV10": 1.02, "optB88-vdW": 0.97, "RPBE": 0.97, "range": "0.08 eV, 8% of their mean size (0.08 eV without RPBE)"}, "clean": {"rev-vdW-DF2": 1.19, "r²SCAN+rVV10": 1.3, "optB88-vdW": 1.19, "RPBE": 1.1}}, "reaction_energy_eV": {"covered": {"rev-vdW-DF2": 0.2, "r²SCAN+rVV10": 0.05, "optB88-vdW": 0.34, "RPBE": 0.89, "range": "0.84 eV, 227% of their mean size (0.29 eV without RPBE)", "signs": "agree"}, "clean": {"rev-vdW-DF2": -0.55, "r²SCAN+rVV10": -0.67, "optB88-vdW": -0.47, "RPBE": -0.18}}, "rise_of_the_top_from_the_clean_face_eV": {"rev-vdW-DF2": 0.94, "r²SCAN+rVV10": 0.79, "optB88-vdW": 1.1, "RPBE": 2.13, "range": "1.34 eV, 108% of their mean size (0.31 eV without RPBE)", "signs": "agree"}, "rates": {"about": "By transition-state theory, at kT/h over the highest in free energy of the top and the two sides, with no tunnelling, diffusion or count of equivalent paths. Where two fragments meet, a constant is per site, and is to be multiplied by both coverages. The adsorbate's atoms vibrate harmonically on a rigid slab, with imaginary modes and those under 50 cm⁻¹ raised to that, which understates the entropy of what is loosely bound. They leave out the layer's own vibrations and the entropy of its arrangements.", "°C": [200, 300, 400], "forward": {"rev-vdW-DF2_zero_point_change_to_the_top_eV": -0.17, "rev-vdW-DF2_prefactor_over_the_top_at_300_°C_per_s": "1.2e+12", "log10_rate_constant_per_s": {"rev-vdW-DF2": [1.7, 3.5, 4.8], "r²SCAN+rVV10": [2.5, 4.2, 5.4], "optB88-vdW": [-0.1, 2.0, 3.6], "RPBE": [-5.9, -2.7, -0.5], "range": [8.4, 6.9, 5.9], "range_without_RPBE": [2.6, 2.2, 1.8]}}, "backward": {"rev-vdW-DF2_zero_point_change_to_the_top_eV": -0.02, "rev-vdW-DF2_prefactor_over_the_top_at_300_°C_per_s": "9.8e+12", "log10_rate_constant_per_s": {"rev-vdW-DF2": [3.2, 4.9, 6.2], "r²SCAN+rVV10": [2.3, 4.2, 5.6], "optB88-vdW": [2.8, 4.6, 5.9], "RPBE": [2.9, 4.7, 6.0], "range": [0.9, 0.7, 0.6], "range_without_RPBE": [0.9, 0.7, 0.6]}}, "from_the_gas": {"about": "Of an ideal gas that is trapped at every collision, and then either leaves or takes this step, on 15 sites a nm². It assumes a free way to where the path begins, which may be a ready hole in the layer, so the real chance may be orders of magnitude lower.", "collisions_per_site_and_s_at_10_Pa": [12000.0, 11000.0, 10000.0], "log10_chance_per_collision_if_the_way_in_is_free": {"rev-vdW-DF2": [-12.0, -10.8, -10.0], "r²SCAN+rVV10": [-8.8, -8.2, -7.7], "optB88-vdW": [-14.2, -12.6, -11.5], "RPBE": [-36.0, -30.7, -26.9], "range": [27.2, 22.5, 19.2], "range_without_RPBE": [5.4, 4.4, 3.8]}}}, "in_rev-vdW-DF2": {"apart": {"CH3CH2OH*": "O to 1 Mo", "CH2CH2OH*": "C to 2 Mo; H to 1 Mo; O to 2 Mo", "H*": "H to 3 Mo"}, "along_the_path": {"before": {"eV_against_the_top_on_the_structures_mesh": -0.65, "parting_C1–H4_Å": 1.12, "bonded": "O to 2 Mo"}, "top": {"eV_against_the_top_on_the_structures_mesh": 0.0, "parting_C1–H4_Å": 1.59, "bonded": "C to 1 Mo; H to 2 Mo; O to 2 Mo"}, "after": {"eV_against_the_top_on_the_structures_mesh": -0.28, "parting_C1–H4_Å": 2.27, "bonded": "C to 1 Mo; H to 3 Mo; O to 2 Mo"}}, "at_the_top": {"bonds_to_the_slab_Å": {"C1–Mo(s)": [2.36], "H4–Mo(s)": [1.83, 1.96], "O8–Mo(s)": [2.31, 2.39]}, "own_bonds_Å": {"C1–H2": 1.1, "C1–H3": 1.1, "C1–C5": 1.49, "C5–H6": 1.1, "C5–H7": 1.1, "C5–O8": 1.5, "O8–H9": 0.99}, "bader_charge_e": -0.24, "bader_charges_e": {"C1": -0.24, "H2": 0.07, "H3": 0.06, "H4": -0.14, "C5": 0.36, "H6": 0.07, "H7": 0.08, "O8": -1.11, "H9": 0.61}, "work_function_eV": {"the_layer_alone": 6.63, "with_it": 6.17}, "wavenumbers_cm-1": "656i 198 199 223 268 303 328 444 619 626 763 813 909 1029 1075 1154 1226 1305 1391 1405 1449 1525 2983 2992 3040 3053 3259", "to_the_nearest_spectators_Å": ["H9–O(l) 1.84", "H9–O(l) 2.04", "H4–C(l) 2.06"], "structure_Å": "C1 0.00 0.00 2.33; H2 0.95 -0.15 2.85; H3 -0.25 1.06 2.42; H4 0.45 -1.10 1.27; C5 -1.05 -0.87 2.94; H6 -0.68 -1.83 3.30; H7 -1.61 -0.36 3.74; O8 -2.08 -1.20 1.89; H9 -2.89 -1.43 2.42; Mo(s) -0.04 0.10 -0.03; Mo(s) 0.87 -2.48 -0.06; Mo(s) -1.84 -2.47 -0.02; Mo(s) -2.76 0.05 -0.02; O(l) -4.50 -0.66 2.85; O(l) -3.65 -3.28 2.81; C(l) 1.38 -2.85 1.86"}}, "notes": ["In RPBE the reactant lies above the free molecule at this structure, so barriers and rates from that state mean little there."], "run_times": ["a search for a fragment's layers with the learned potential PET-MAD (104 atoms): 2,762 s on 16 vCPUs (AMD EPYC).", "anneals by molecular dynamics, and relaxations with a learned potential, and not DFT (88 atoms): 91 s on one shared H100.", "relaxations with a learned potential, and not DFT (88 atoms): 1 s on one shared H100.", "rev-vdW-DF2 relaxation of a slab in our DFT code, 4 runs (88 atoms): 81 to 189 s each on 16 vCPUs (AMD EPYC).", "rev-vdW-DF2 single point on a slab in our DFT code, with a search for lower electronic states, 4 runs (88 to 97 atoms): 43 to 470 s each on 16 vCPUs (AMD EPYC, Intel Xeon).", "a search for a fragment's poses with the learned potential PET-MAD (73 atoms): 307 s on 16 vCPUs (AMD EPYC).", "a search for a step's saddles with the learned potential PET-MAD, 2 runs (73 to 97 atoms): 864 to 2,099 s each on 16 vCPUs (AMD EPYC).", "a search for a fragment's poses among spectators with the learned potential PET-MAD (97 atoms): 463 s on 16 vCPUs (AMD EPYC).", "rev-vdW-DF2 search for a saddle and its ends in our DFT code, with the learned potential PET-MAD choosing the steps (97 atoms): 1,556 s on 16 vCPUs (Intel Xeon).", "r²SCAN+rVV10 single point on a slab in our DFT code, with a search for lower electronic states, 2 runs (88 to 97 atoms): 190 to 214 s each on 16 vCPUs (AMD EPYC).", "optB88-vdW single point on a slab in our DFT code, with a search for lower electronic states, 2 runs (88 to 97 atoms): 65 to 87 s each on 16 vCPUs (AMD EPYC).", "RPBE single point on a slab in our DFT code, with a search for lower electronic states, 2 runs (88 to 97 atoms): 53 to 119 s each on 16 vCPUs (AMD EPYC, Intel Xeon).", "rev-vdW-DF2 force constants of an adsorbate by finite differences in our DFT code, 2 runs (97 atoms): 500 to 891 s each on 16 vCPUs (AMD EPYC, Intel Xeon)."]}